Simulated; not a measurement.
{"formula": "NaBiWMoO8", "space_group": "I-4", "property": "spin–orbit splittings at the band edges", "method": {"name": "r²SCAN with spin–orbit coupling", "program": "dft", "known_error": "In our tests on 11 semiconductors with no atom heavier than tellurium, r²SCAN's split-off energies were typically 5% under the measured ones (in Carrier and Wei, arXiv:cond-mat/0403409), while its gaps are usually too narrow, and its spin splittings have had only one test against measurement (Sakano et al., arXiv:1205.3005)."}, "notes": ["The bands, and so the gap, were made self-consistent with spin–orbit coupling, with no atom moved.", "Coordinates of k are in the reciprocal axes of the conventional cell.", "The remaining notes are on the crystal's structure and ground state.", "With spin–orbit coupling a gap in r²SCAN is usually too narrow, so it needn't be nearer the real one than the gap without."], "structure": {"cell": {"a": 5.268, "c": 11.432}, "sites": [["Na", "2a", 0, 0, 0], ["Bi", "2c", 0, 0.5, 0.25], ["W", "2b", 0, 0, 0.5], ["Mo", "2d", 0, 0.5, 0.75], ["O", "8g", 0.148, 0.2399, 0.4128], ["O", "8g", 0.1559, 0.7392, 0.833]], "relaxed_in": "r²SCAN", "starting_structure": "a calculated one from the Open Quantum Materials Database"}, "values": {"r²SCAN_gap_without_the_coupling_eV": 2.96, "r²SCAN_gap_with_the_coupling_eV": 2.63, "valence_top_at": "zone-boundary point k = (0.5, 0.5, 0.5)", "conduction_bottom_at": "near k = (0.47, 0.06, 0.03)", "valence_spin_splitting_meV": 53, "conduction_spin_splitting_meV": 160}, "measured": ["Measured on NaBiMoWO8 (alloy, I41/a): band gap 3.24 eV (optical absorption)."], "ground_state": {"method": "r²SCAN", "program": "dft", "energy_above_hull_meV_per_atom": 0, "magnetic_order": "none"}, "notes_on_the_results": {"notes": ["Without the coupling, neither edge is a threefold level that lies clear of the other bands, so no split-off energy is given.", "Spins at the valence edge: the band's two branches lie 53 meV apart, with their spins along [0 0 1]. The edge is a valley away from the k-points at which time reversal makes them meet, so it has no linear coefficient. Of such points the band comes nearest to the edge at the zone-boundary point k = (0.5, 0.5, 0), 35 meV lower, near which its branches part by 2αk, with α of 0.15 eV Å along [0 0 1], 0.10 roughly along [1 −3 0], and next to nothing at right angles to both.", "Spins at the conduction edge: the band's two branches lie 159 meV apart. The edge is a valley away from the k-points at which time reversal makes them meet, so it has no linear coefficient. Of such points the band comes nearest to the edge at the zone-boundary point k = (0.5, 0, 0.5), 78 meV higher, near which its branches part by 2αk, with α of 0.46 eV Å along [2 −2 1], 0.14 roughly along [3 −1 −2], and 0.07 at right angles to both.", "The remaining notes are on the crystal's structure and ground state.", "Without spin–orbit coupling, a wide gap in r²SCAN of an oxide of Bi is typically within about 10% of the measured edge of absorption."]}, "run_times": {"this_property": ["r²SCAN+SOC single point with band energies (12 atoms, 75 k-points, with a search for the band edges over many further k-points): 25 s on 16 vCPUs (Intel Xeon)."]}}